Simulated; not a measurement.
{"material": "amorphous B₅₈Si₃₆C₆ at 2.074 g/cm³", "nominal_atomic_percent": {"B": 58.0, "C": 6.0, "Si": 36.0}, "how_its_cells_were_made": "Learned potentials (NEPs) cooled 6 melts of about 100 atoms (starting temperature 2200 to 2500 K) at 5.2 to 22 K/ps, at the stated density. Of several coolings of each, the amorphous one of lowest energy was annealed by the learned potential PET-MAD. The amorphous ones were 6 from NEP89. VASP, in r²SCAN+rVV10 without spin, then relaxed each glass's atoms at 0 K. Springs hindered gas molecules from forming while it was hot. The density is an input. So fast a quench leaves far more dangling bonds than a real film has, and the composition may really crystallise or unmix.", "cell": "Number 4 of 6. One cell's values scatter about the glass's.", "atoms_in_the_cell": {"B": 58, "C": 6, "Si": 36}, "structure": {"method": "A learned potential's quench, last relaxed in r²SCAN+rVV10 by our DFT code.", "cubic_cell_side_angstrom": 11.104, "positions_angstrom": {"B": [[6.61, 10.53, 5.26], [6.41, 0.38, 3.83], [9.07, 6.71, 6.21], [6.05, 1.11, 8.16], [7.75, 1.4, 10.45], [2.58, 10.0, 7.99], [3.96, 4.3, 1.5], [10.18, 9.34, 6.0], [1.55, 8.47, 7.67], [4.09, 9.57, 8.93], [0.45, 7.35, 2.59], [2.61, 9.22, 6.43], [6.57, 9.73, 3.73], [2.65, 7.32, 6.6], [4.66, 1.05, 4.17], [6.67, 3.4, 9.29], [7.21, 0.17, 9.14], [9.83, 7.89, 2.35], [8.06, 7.12, 7.63], [3.37, 5.88, 7.82], [4.0, 1.62, 5.62], [4.55, 7.96, 9.58], [2.13, 0.49, 8.4], [1.29, 8.33, 3.61], [10.81, 10.81, 5.43], [1.12, 8.35, 0.09], [4.72, 5.72, 1.68], [6.94, 10.67, 2.35], [7.95, 9.8, 8.69], [10.59, 7.59, 6.08], [5.77, 3.77, 4.97], [11.0, 7.05, 10.92], [4.12, 8.35, 6.12], [4.91, 6.46, 8.57], [3.39, 6.49, 9.51], [10.53, 8.83, 10.83], [7.51, 5.88, 6.53], [4.55, 3.21, 6.03], [1.21, 6.83, 1.05], [4.09, 9.81, 7.14], [8.67, 7.77, 3.66], [5.98, 6.87, 1.69], [4.39, 7.3, 1.27], [0.3, 9.61, 1.07], [9.9, 7.04, 7.66], [4.35, 2.8, 4.35], [7.16, 4.44, 5.7], [10.54, 6.49, 1.52], [6.18, 3.36, 6.6], [10.4, 0.91, 10.72], [5.95, 0.92, 10.19], [4.49, 6.74, 6.71], [9.19, 8.14, 5.19], [1.48, 8.49, 1.82], [10.92, 8.53, 7.52], [2.89, 0.06, 0.41], [2.02, 6.87, 8.35], [9.47, 7.63, 0.54]], "C": [[9.84, 9.19, 1.29], [3.77, 10.56, 1.51], [7.32, 8.58, 7.83], [9.0, 0.83, 0.14], [6.49, 2.63, 7.93], [6.51, 2.46, 10.59]], "Si": [[2.97, 4.12, 6.89], [4.77, 8.83, 4.25], [0.93, 0.44, 0.77], [8.14, 1.61, 8.09], [10.67, 3.26, 5.47], [9.0, 4.89, 5.13], [0.17, 0.68, 8.91], [10.26, 1.34, 6.89], [10.73, 1.26, 4.16], [5.6, 10.62, 0.81], [3.47, 8.82, 2.18], [1.2, 6.85, 5.14], [5.82, 3.28, 1.08], [6.11, 2.29, 3.31], [3.02, 5.86, 0.41], [8.69, 10.71, 1.45], [1.63, 9.96, 4.79], [2.89, 3.54, 3.09], [1.43, 1.69, 2.71], [10.0, 9.67, 9.01], [6.8, 5.58, 8.97], [2.45, 8.45, 9.61], [6.68, 7.51, 3.46], [9.08, 5.74, 2.78], [5.23, 0.24, 6.54], [7.64, 6.88, 10.95], [7.15, 5.22, 1.47], [1.58, 4.49, 4.96], [7.99, 9.48, 6.23], [2.61, 1.8, 7.03], [0.11, 6.49, 8.96], [5.46, 8.38, 7.77], [5.73, 8.34, 0.08], [3.84, 0.33, 9.73], [5.82, 6.01, 5.28], [3.11, 0.16, 3.26]]}}, "density": {"method": "It's an input.", "g_per_cm3": 2.07}, "pressure": {"method": "The static pressure at that density, in r²SCAN+rVV10 by our DFT code.", "known_error": "It was within 1.5 GPa of VASP's in 19 films. It depends on the quench, and isn't a prediction of a deposited film's stress.", "gpa": -5.8}, "thermal_conductivity": {"method": "Calculated by the harmonic theory of Allen and Feldman, in r²SCAN+rVV10 without spin, by our plane-wave PAW DFT code. That relaxed the cell's atoms again at its volume, to 0.003 eV/Å, and found its force constants by perturbation theory, at 500 eV and the k-point (¼, ¼, ¼). They were interpolated to 4×4×4 wavevectors. The long-ranged forces of the Born charges are left out in this cell, where the filled and empty levels at that k-point, which may be a defect's, lie within 0.5 eV, and the levels there are smeared by 0.05 eV. A mode's diffusivity sums its couplings to the others by the heat flux, and we gave that sum's delta function a Gaussian's standard deviation of 1.5 meV, which is four spacings of the lower half of the modes. The modes have Bose–Einstein statistics, and the structure is frozen at every temperature. Anharmonicity, the long free paths of sound waves, any electrons' heat and a film's interfaces are left out.", "known_error": "It failed its check, and can read far too low. For 17 films of silicon nitride, silicon and carbon at room temperature, it gave a median 0.7 of the measured value, and 0.4 to 1.0 for eight in ten. It told them apart no better than one constant does. Hydrogenated silicon came out at a third of the measured value, and a bulk diamond-like carbon at under a tenth. Three carbon films read 0.8 to 1.5 at room temperature, and 0.4 to 0.9 at 100 K.", "cautions": ["Some of these results are doubtful; see the notes after them."], "at_300_k_w_per_m_k": 0.776, "along_x_y_and_z_at_300_k_w_per_m_k": [0.882, 0.64, 0.806], "by_temperature_w_per_m_k": {"100 K": 0.377, "150 K": 0.546, "200 K": 0.656, "250 K": 0.728, "300 K": 0.776, "400 K": 0.833, "500 K": 0.863, "600 K": 0.881}, "notes_on_the_results": {"cautions": ["In this cell, halving or doubling the Gaussian changes the value at 100 K by 15%."]}}, "notes_on_the_results": {"remarks": ["The cells that count have small voids, as 2% of their volume lies over 2.5 Å from any atom."]}, "run_times": ["r²SCAN+rVV10 relaxation, perturbation theory and Allen–Feldman sums in our DFT code (100 atoms): 387 s on 16 vCPUs (AMD EPYC)."]}